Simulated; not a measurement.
{"formula": "SnTe", "space_group": "Fm-3m", "property": "an insulator's band gap by Slater's half-occupation idea, a semilocal stand-in for GW", "method": {"name": "the DFT-1/2 method, starting from the crystal as relaxed in r²SCAN+rVV10", "program": "VASP 6.6.1; Quantum ESPRESSO 7.5 for the free atoms' tabulated potentials", "run_in": "PBEsol-1/2", "in_general": "Ferreira, Marques and Teles's method (2008) adds to PBEsol the change in an atom's potential on losing half an electron, cut off to give the widest gap. It is self-consistent, without spin–orbit coupling. Against Tran and Blaha's measured gaps (2017), ours average 0.3 eV too wide for 32 semiconductors (at worst 1.0), and too narrow for five wide-gap oxides (0.5), seven wide-gap halides (1.0), and copper(I) oxide and halides (0.9). Quantum ESPRESSO's atomic code gives that change in the potential, and VASP the levels. Our own scripts trim the change, add it to the PAW data, choose the shells and radii, and find the band edges.", "caveats": ["Its base functional and its rule for d shells were kept here partly because the alternatives overshot measured gaps further, and this crystal may have been among those compared."]}, "caution": "Some of these results are doubtful; see the notes after them.", "values": {"band_gap_in_PBEsol-1/2_in_eV": 0.97, "excess_of_the_least_direct_gap_over_the_band_gap_in_PBEsol-1/2_in_eV": 0}, "structure": {"cell": {"a": 6.33}, "sites": [["Sn", "4a", 0, 0, 0], ["Te", "4b", 0.5, 0.5, 0.5]], "relaxed_in": "r²SCAN+rVV10", "starting_structure": "a measured one from the Crystallography Open Database"}, "notes_on_the_results": {"notes": ["Band gap in PBEsol-1/2, by VASP, on the structure that r²SCAN+rVV10 gave: 0.97 eV, direct, at L. The crystal's ground state gave it no gap, and this method can open one in a real semimetal too, since it overshoots most semiconductors' gaps and leaves out spin–orbit coupling. In our tests it gave two of four real semimetals about 0.6 eV.", "In plain PBEsol, the valence top's projection on the atoms' orbitals is 65% Sn p and 30% Te s. Once corrected, Sn p leads the conduction bottom, so PBEsol has the two bands in the opposite order. Half an electron was taken from each of Te 5p and Sn 5s.", "The radii were scanned on a coarser k-mesh. With Te 5p's potential cut off at 1.78, 2.08 and 2.44 Å, the gap is 0.83, 0.97 and 0.83 eV, so 2.08 Å was taken. With Sn 5s's potential cut off at 1.11, 1.30 and 1.52 Å, the gap is 0.90, 0.97 and 0.90 eV, so 1.30 Å was taken.", "With the correction, the projection is 49% Sn s and 49% Te p at the valence top, and 71% Sn p and 24% Te s at the conduction bottom. The tin and lead chalcogenides that we tested have such a top too, and their gaps came out too wide by about 0.6 eV or more, partly for want of spin–orbit coupling.", "Band gap in r²SCAN+rVV10 itself, by our DFT code in the ground state: none, or under 0.05 eV, as the valence and conduction bands touch or nearly do. Both edges are at L. The bands cross or nearly do, for instance at L."], "on_the_method": {"caveats": ["With the correction, the projection is 49% Sn s and 49% Te p at the valence top, and 71% Sn p and 24% Te s at the conduction bottom. The tin and lead chalcogenides that we tested have such a top too, and their gaps came out too wide by about 0.6 eV or more, partly for want of spin–orbit coupling.", "The crystal's ground state gave it no gap, and this method can open one in a real semimetal too, since it overshoots most semiconductors' gaps and leaves out spin–orbit coupling. In our tests it gave two of four real semimetals about 0.6 eV."]}}, "run_times": {"this_calculation": ["VASP, PBEsol-1/2 ground state and band-edge search, with the coarser runs that choose the correction (2 atoms, 7×7×7 k-mesh): 89 s on 16 vCPUs (Intel Xeon)."]}}